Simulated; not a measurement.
{"formula": "RbEuF3", "space_group": "R-3c", "property": "band gap", "method": {"name": "HSE06, without phonons or spin–orbit coupling", "program": "our DFT code", "known_error": "In our tests on three rock-salt chalcogenides of divalent europium, HSE06's gap was 1 to 1.5 eV narrower than the measured one, and we have no test on its other compounds."}, "notes": ["With divalent europium this gap depends on the code: VASP's is usually about 0.3 eV narrower than our DFT code's.", "HSE06 with spin–orbit coupling isn't set up here for magnets.", "The remaining notes are on the crystal's structure and ground state.", "r²SCAN can make the volume of a compound of divalent Eu 5% too small.", "r²SCAN can choose the wrong magnetic order in a metal."], "caution": "The crystal's structure or ground state is in some doubt; see the notes after the results.", "values": {"band_gap_eV": 1.65, "gap_type": "direct", "valence_top_at": "Γ", "conduction_bottom_at": "Γ", "least_direct_gap_eV": 1.65, "band_gap_with_spin_orbit_eV": null}, "structure": {"cell": {"a": 6.679, "c": 15.878}, "sites": [["Rb", "6a", 0, 0, 0.25], ["Eu", "6b", 0, 0, 0], ["F", "18e", 0.4183, 0, 0.25]], "relaxed_in": "r²SCAN", "starting_structure": "a calculated one, made by putting other elements into a structure from the Materials Project or the Crystallography Open Database and relaxing it with the learned potential PET-OMat"}, "ground_state": {"method": "r²SCAN", "program": "our DFT code", "energy_above_hull_meV_per_atom": 51, "band_gap_eV": 0.0, "magnetic_order": "ferromagnetic", "kind_of_order_is_decided_in_this_method": false}, "notes_on_the_results": {"notes": ["Both edges belong to the majority spin.", "The structure was relaxed as a metal's, since r²SCAN leaves it no gap.", "The remaining notes are on the crystal's structure and ground state.", "The magnetic order is undecided, since the lowest states are too close to rank with confidence.", "r²SCAN puts europium's filled 4f states too high, which often closes a gap, and then makes its magnetic order unreliable. In that functional the crystal's electrons nearly fill whole bands, so the real one may well be a semiconductor."]}, "run_times": {"this_property": ["Our DFT code, HSE06 single point with band energies (10 atoms, 4×4×4 k-mesh, bands at 9 k-points, spin-polarised): 50 s on 16 vCPUs (Intel Xeon)."]}}